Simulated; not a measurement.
{"formula": "HfZr2IrAg2Al3", "space_group": "Amm2", "property": "electric field gradients and quadrupole couplings", "method": {"name": "r²SCAN", "program": "dft", "known_error": "These runs use's own PAW data, which differ from the ground state's."}, "notes": ["The gradients are for atoms at rest. Vzz is the tensor's principal value of largest size. A coupling is the size of eQVzz/h, for the isotope's tabulated quadrupole moment Q (Stone, IAEA, INDC(NDS)-0833, 2021). A site's number counts its element's sites in the structure's order.", "Spin–orbit coupling is left out, which can move the gradients at and beside Hf and Ir. In our tests it moved some heavy elements' by next to nothing, and Bi's in Bi₂Se₃ by over half."], "caution": "Some of these results are doubtful; see the notes after them.", "structure": {"cell": {"a": 4.19, "b": 11.555, "c": 6.748}, "sites": [["Hf", "2a", 0, 0, 0], ["Zr", "4d", 0, 0.203, 0.3935], ["Ir", "2a", 0, 0, 0.6023], ["Ag", "4e", 0.5, 0.1643, 0.0959], ["Al", "2b", 0.5, 0, 0.3612], ["Al", "4e", 0.5, 0.1196, 0.7153]], "relaxed_in": "r²SCAN", "starting_structure": "a calculated one from the Open Quantum Materials Database"}, "values": {"sites": {"Hf": {"Vzz_1e21_V_per_m2": -9.73, "asymmetry": 0.55, "isotope": "177Hf", "quadrupole_coupling_size_MHz": 793, "highest_NQR_line_MHz": 165}, "Zr": {"Vzz_1e21_V_per_m2": -4.04, "asymmetry": 0.08, "isotope": "91Zr", "quadrupole_coupling_size_MHz": 17.2, "highest_NQR_line_MHz": 5.16}, "Ir": {"Vzz_1e21_V_per_m2": -14.3, "asymmetry": 0.01, "Vzz_axis": "along a", "isotope": "191Ir", "quadrupole_coupling_size_MHz": 282, "highest_NQR_line_MHz": 141}, "Ag": {"Vzz_1e21_V_per_m2": -6.58, "asymmetry": 0.3}, "Al1": {"Vzz_1e21_V_per_m2": -1.04, "asymmetry": 0.28, "isotope": "27Al", "quadrupole_coupling_size_MHz": 3.7, "highest_NQR_line_MHz": 1.09}, "Al2": {"Vzz_1e21_V_per_m2": -1.36, "asymmetry": 0.15, "isotope": "27Al", "quadrupole_coupling_size_MHz": 4.83, "highest_NQR_line_MHz": 1.44}}}, "ground_state": {"method": "r²SCAN", "program": "dft", "energy_above_hull_meV_per_atom": 75, "magnetic_order": "none"}, "notes_on_the_results": {"notes": ["By Löwdin's projections in the DFT code, Ir's d orbitals hold 8.06 electrons, and dxy + dx²−y² − (dxz + dyz)/2 − dz² is −0.03, with z along the axis of Vzz. These counts move charge from anions to cations, so they compare only between sites with like neighbours, and to about 0.03 electron. A positive imbalance makes Vzz more positive, but uneven p orbitals, which aren't counted, often outweigh it.", "The gradient at Ir is less sure than the known error says.", "At Hf, Zr, Ag, Al1 and Al2, a coarser mesh of k-points may change the gradient by up to a quarter, or by 0.04 × 10²¹ V/m² where it is small."]}, "run_times": {"this_property": ["r²SCAN single point with electric field gradients (9 atoms, 2,496 k-points): 4.7 min on 4 vCPUs (Intel Xeon).", "r²SCAN single point with electric field gradients on a coarser k-mesh as a check (9 atoms, 1,152 k-points): 2.0 min on 4 vCPUs (Intel Xeon).", "r²SCAN single point (9 atoms, 540 k-points): 45 s on 4 vCPUs (AMD EPYC).", "Together these used 30 vCPU-minutes."]}}